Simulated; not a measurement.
{"formula": "Ga2O3", "crystal": "α-Ga2O3", "space_group": "R-3c", "property": "how much a point defect lowers the lattice thermal conductivity", "of": {"defect": "P on O's site", "site": "18e (0.3033, 0, 0.25)", "charge": 5, "unpaired_electrons": 0, "guest's_distance_from_that_site_in_r²SCAN_Å": 1.84, "masses_amu": {"P": 31.0, "O": 16.0}, "1e20_per_cm3_as_percent_of_the_atoms": 0.097}, "series": ["Defects on O's site in α-Ga2O3, at a charge of +5, as scatterers of heat", "P on O's site in α-Ga2O3, at each charge, as a scatterer of heat", "P on O's site in different crystals, at a charge of +5, as a scatterer of heat"], "method": {"programs": "VASP 6.6.1 for the forces, phono3py 4.13 for three-phonon scattering and the Boltzmann equation, FourPhonon 1.3 for four-phonon scattering, and our own scripts for the sum over the three lowest branches, isotope scattering (by Tamura's formula), relaxations, force constants and T-matrix", "steps": ["The defect's spin and starting structure were taken from a separate search of ours in VASP, among several structures. By that search's energies in r²SCAN, set against HSE06's band edges, this is its stable charge for Fermi levels from 1.75 to 2.45 eV above the valence-band top, in a gap of 4.64 eV.", "It was relaxed in r²SCAN in supercells of 80 and 160 sites, and from r²SCAN's structure in HSE06 and in PBEsol in 80, each at that method's own lattice constants, in a uniform background charge. Its distances and stretching constants are given for the large supercell in r²SCAN, and for the small one in the other two.", "In each of those, force constants were calculated for the guest and its first neighbours, and for any far-moved or spin-bearing atoms and their neighbours, by moves of ±0.02 Å, with symmetry used for equivalent atoms. In r²SCAN's small supercell that was done for the nearest 27 atoms, out to about the second neighbours, and every method takes the outer ones' part from there. In r²SCAN's large supercell it was also done for 6 atoms at the ends of the bonds beyond those that the strain weakens most, and every method takes their part from there. HSE06 and PBEsol take the change from the small supercell to the large one from r²SCAN. Further out, to about 8 Å, the change in the force constants comes from the defect's strain and the pure crystal's third-order constants.", "Each phonon's rate of scattering is the T-matrix's, which holds to all orders for one defect in an endless crystal (after Mingo and others, 2010). It's averaged over the defect's orientations, multiplied by the concentration, and added to the phonon's other rates. A rate that is given for a frequency is a weighted mean over the phonons within about 12% of it, each scaled to it as the fourth power (or within about 20% and as the square, for the pure crystal's). So near a sharp resonance it can be far from the rate at that very frequency. Mass and bonds interfere, so their separate parts don't add up to the whole. A resonance here is a frequency at which one scattering channel's phase shift rises through an odd multiple of π/2, where that channel scatters as strongly as it can. It may be sharp or very broad, and is counted only if the shift goes on by at least 0.1π before it falls back. The shifts are found with the crystal's spectrum smoothed over about 0.2% of its highest frequency, so a resonance that needs a sharper feature of that spectrum, such as a flat band's edge, isn't counted. In 200 tests on coarser grids of frequencies and wavevectors, 96% gave the same result within 3%. In the others the lowest resonance moved by up to 60%, or was found on only one grid.", "The pure crystal was relaxed in each method, at 0 K and with no thermal expansion. HSE06's was relaxed in r²SCAN with the hybrid's change in the forces and stress added, as found in a supercell of 80 atoms.", "Its harmonic force constants come from moving each atom by ±0.02 Å, in r²SCAN in a supercell of 160 atoms. HSE06's and PBEsol's are those, plus the method's own difference from r²SCAN in 80 atoms. Each supercell has one k-point, away from Γ, and a cutoff of 420 eV. The dipoles' long-range part has VASP's Born charges in PBEsol, and the electronic permittivity in r²SCAN from our DFT code. It's multiplied by 1.05 in HSE06 and 0.90 in PBEsol, as fitted to their distant force constants.", "Its third- and fourth-order constants were fitted to the forces in small, randomly shaken supercells, in r²SCAN and in PBEsol. HSE06 has no fit of its own. It takes r²SCAN's, with the third order multiplied by 0.96, the ratio of the two methods' cubic forces in one shaken supercell.", "The conductivity is the lattice's alone, with three-phonon, four-phonon and natural isotope scattering, and is a mean over directions unless one is named. Relaxation times were summed over a mesh of 2,535 wavevectors, except in the three lowest branches, which our own script summed over 6,000 distinct ones that crowd towards Γ. There the three- and four-phonon rates are interpolated, with the three-phonon ones near Γ calculated on meshes two and four times as fine. For longer waves than were calculated, both are taken to fall as the square of the frequency. What the full solution of the Boltzmann equation adds to the relaxation times' result was taken from a mesh of 441 wavevectors, and the tunnelling between branches was added."], "known_error": "This method missed our pass mark against measurements at 300 K. For 11 impurities that give few free carriers, r²SCAN's added thermal resistivity is typically off by a factor of 1.6, either way, where the mark was 1.5. The worst three are off by 2.5 to 3, and the conductivity itself typically by 22%. Of 21 pairs of their samples that differ clearly, 15 are in the right order. A twelfth impurity gave no result. No oxide is in that check. It's much worse for dopants that give free carriers. For five in Si, 3C-SiC and GaN, the measured added resistivity is typically four times r²SCAN's, and can be far more, probably because the carriers' own scattering is left out. So these values aren't those of a crystal with that many free carriers. The change in the force constants is cut off beyond the nearest atoms, in every method alike. Against r²SCAN's own forces for a frozen sound wave, on ten dopants, that put the bonds' part of the scattering off by about 10% in the middle of the acoustic band, and by a typical factor of 1.5 (2.7 at worst) at the lowest frequencies tested, either way. Against published calculations of 12 defects, r²SCAN's added resistivity is within 40% for nine. For three shallow dopants it's about two to four times smaller than theirs, which we haven't explained."}, "results": {"r²SCAN": {"mean_conductivity_at_300_K_without_free_carriers_W_per_m_K": {"pure": 16.2, "1e17 per cm³": 16.2, "1e18 per cm³": 16.0, "1e19 per cm³": 14.4, "1e20 per cm³": 9.18, "1e21 per cm³": 3.98}, "defects_per_cm3_that_lower_it_by": {"a tenth": 8.9e+18, "half": 1.5e+20}, "with_1e20_defects_per_cm3": {"fall_at_300_K_percent": 43, "added_thermal_resistivity_at_300_K_m_K_per_kW": 47, "conductivity_at_300_K_with_part_of_the_scattering_W_per_m_K": {"the change of mass alone": 16.1, "the change of the bonds alone": 9.21}, "other_conductivities_W_per_m_K": {"across c, at 300 K": {"pure": 16.4, "with_defects": 9.42}, "along c, at 300 K": {"pure": 15.7, "with_defects": 8.71}, "at 200 K": {"pure": 28.0, "with_defects": 12.5}, "at 400 K": {"pure": 11.6, "with_defects": 7.47}, "at 600 K": {"pure": 7.45, "with_defects": 5.56}, "with boundaries that limit free paths to 20 nm, at 300 K": {"pure": 5.98, "with_defects": 4.19}, "with boundaries that limit free paths to 100 nm, at 300 K": {"pure": 9.24, "with_defects": 5.4}, "with boundaries that limit free paths to 1000 nm, at 300 K": {"pure": 13.1, "with_defects": 6.96}}, "below_which_half_of_the_heat_is_carried_by_relaxation_times_at_300_K": {"frequency_THz": {"pure": 2.6}, "free_path_nm": {"pure": 65}}, "mean_scattering_rates_of_phonons_at_300_K_per_ns": {"1.5 THz": {"by_the_defects": 43, "by_their_mass_alone": 0.01, "by_their_bonds_alone": 42, "in_the_pure_crystal": 40}, "2 THz": {"by_the_defects": 210, "by_their_mass_alone": 0.032, "by_their_bonds_alone": 200, "in_the_pure_crystal": 70}, "3 THz": {"by_the_defects": 430, "by_their_mass_alone": 0.16, "by_their_bonds_alone": 420, "in_the_pure_crystal": 180}, "4 THz": {"by_the_defects": 280, "by_their_mass_alone": 0.41, "by_their_bonds_alone": 280, "in_the_pure_crystal": 370}, "6 THz": {"by_the_defects": 270, "by_their_mass_alone": 0.46, "by_their_bonds_alone": 280, "in_the_pure_crystal": 420}, "8 THz": {"by_the_defects": 290, "by_their_mass_alone": 12, "by_their_bonds_alone": 290, "in_the_pure_crystal": 850}}}, "lowest_resonance": {"frequency_THz": 2.4}, "the_guest's_neighbours": [{"to": "2 O", "distance_Å": 1.59, "stretching_constant_eV_per_Å2": 24.7}, {"to": "1 O", "distance_Å": 1.71, "stretching_constant_eV_per_Å2": 9.7}, {"to": "1 Ga", "distance_Å": 2.57, "stretching_constant_eV_per_Å2": 6.3}, {"to": "1 Ga", "distance_Å": 3.21, "stretching_constant_eV_per_Å2": 2.0}, {"to": "1 Ga", "distance_Å": 3.24, "stretching_constant_eV_per_Å2": 1.7}, {"to": "1 Ga", "distance_Å": 3.54, "stretching_constant_eV_per_Å2": 0.9}], "O's_neighbours_in_the_pure_crystal": [{"to": "2 Ga", "distance_Å": 1.93, "stretching_constant_eV_per_Å2": 6.8}, {"to": "2 Ga", "distance_Å": 2.07, "stretching_constant_eV_per_Å2": 1.5}], "principal_stiffnesses_against_moving_that_atom_alone_eV_per_Å2": {"P": [21.5, 35.1, 44.1], "O in the pure crystal": [9.3, 15.6, 21.4]}}, "HSE06": {"mean_conductivity_at_300_K_without_free_carriers_W_per_m_K": {"pure": 14.6, "1e17 per cm³": 14.5, "1e18 per cm³": 14.4, "1e19 per cm³": 13.0, "1e20 per cm³": 8.26, "1e21 per cm³": 3.6}, "defects_per_cm3_that_lower_it_by": {"a tenth": 8.8e+18, "half": 1.5e+20}, "with_1e20_defects_per_cm3": {"fall_at_300_K_percent": 43, "added_thermal_resistivity_at_300_K_m_K_per_kW": 52, "conductivity_at_300_K_with_part_of_the_scattering_W_per_m_K": {"the change of mass alone": 14.5, "the change of the bonds alone": 8.28}, "other_conductivities_W_per_m_K": {"across c, at 300 K": {"pure": 14.7, "with_defects": 8.41}, "along c, at 300 K": {"pure": 14.4, "with_defects": 7.96}, "at 200 K": {"pure": 24.8, "with_defects": 11.0}, "at 400 K": {"pure": 10.4, "with_defects": 6.77}, "at 600 K": {"pure": 6.83, "with_defects": 5.09}, "with boundaries that limit free paths to 20 nm, at 300 K": {"pure": 5.68, "with_defects": 4.03}, "with boundaries that limit free paths to 100 nm, at 300 K": {"pure": 8.57, "with_defects": 5.08}, "with boundaries that limit free paths to 1000 nm, at 300 K": {"pure": 11.9, "with_defects": 6.36}}, "below_which_half_of_the_heat_is_carried_by_relaxation_times_at_300_K": {"frequency_THz": {"pure": 2.6}, "free_path_nm": {"pure": 58}}, "mean_scattering_rates_of_phonons_at_300_K_per_ns": {"1.5 THz": {"by_the_defects": 69, "by_their_mass_alone": 0.01, "by_their_bonds_alone": 67, "in_the_pure_crystal": 47}, "2 THz": {"by_the_defects": 330, "by_their_mass_alone": 0.032, "by_their_bonds_alone": 320, "in_the_pure_crystal": 82}, "3 THz": {"by_the_defects": 420, "by_their_mass_alone": 0.16, "by_their_bonds_alone": 420, "in_the_pure_crystal": 220}, "4 THz": {"by_the_defects": 270, "by_their_mass_alone": 0.34, "by_their_bonds_alone": 270, "in_the_pure_crystal": 420}, "6 THz": {"by_the_defects": 280, "by_their_mass_alone": 0.4, "by_their_bonds_alone": 280, "in_the_pure_crystal": 470}, "8 THz": {"by_the_defects": 290, "by_their_mass_alone": 13, "by_their_bonds_alone": 290, "in_the_pure_crystal": 980}}}, "lowest_resonance": {"frequency_THz": 2.1}, "the_guest's_neighbours": [{"to": "2 O", "distance_Å": 1.59, "stretching_constant_eV_per_Å2": 25.4}, {"to": "1 O"}, {"to": "1 Ga", "distance_Å": 2.61, "stretching_constant_eV_per_Å2": 6.3}, {"to": "1 Ga", "distance_Å": 3.18, "stretching_constant_eV_per_Å2": 2.1}, {"to": "1 Ga", "distance_Å": 3.31, "stretching_constant_eV_per_Å2": 2.0}, {"to": "1 Ga", "distance_Å": 3.53, "stretching_constant_eV_per_Å2": 1.0}], "O's_neighbours_in_the_pure_crystal": [{"to": "2 Ga", "distance_Å": 1.92, "stretching_constant_eV_per_Å2": 6.3}, {"to": "2 Ga", "distance_Å": 2.08, "stretching_constant_eV_per_Å2": 1.1}], "principal_stiffnesses_against_moving_that_atom_alone_eV_per_Å2": {"P": [24.7, 36.6, 45.5], "O in the pure crystal": [9.4, 15.5, 21.3]}}, "PBEsol": {"mean_conductivity_at_300_K_without_free_carriers_W_per_m_K": {"pure": 15.1, "1e17 per cm³": 15.1, "1e18 per cm³": 14.9, "1e19 per cm³": 13.4, "1e20 per cm³": 8.56, "1e21 per cm³": 3.71}, "defects_per_cm3_that_lower_it_by": {"a tenth": 8.9e+18, "half": 1.5e+20}, "with_1e20_defects_per_cm3": {"fall_at_300_K_percent": 43, "added_thermal_resistivity_at_300_K_m_K_per_kW": 51, "conductivity_at_300_K_with_part_of_the_scattering_W_per_m_K": {"the change of mass alone": 15.0, "the change of the bonds alone": 8.58}, "other_conductivities_W_per_m_K": {"across c, at 300 K": {"pure": 15.4, "with_defects": 8.84}, "along c, at 300 K": {"pure": 14.4, "with_defects": 8.01}, "at 200 K": {"pure": 26.0, "with_defects": 11.6}, "at 400 K": {"pure": 10.8, "with_defects": 6.95}, "at 600 K": {"pure": 6.99, "with_defects": 5.2}, "with boundaries that limit free paths to 20 nm, at 300 K": {"pure": 5.72, "with_defects": 4.02}, "with boundaries that limit free paths to 100 nm, at 300 K": {"pure": 8.75, "with_defects": 5.14}, "with boundaries that limit free paths to 1000 nm, at 300 K": {"pure": 12.3, "with_defects": 6.55}}, "below_which_half_of_the_heat_is_carried_by_relaxation_times_at_300_K": {"frequency_THz": {"pure": 2.5}, "free_path_nm": {"pure": 62}}, "mean_scattering_rates_of_phonons_at_300_K_per_ns": {"1.5 THz": {"by_the_defects": 57, "by_their_mass_alone": 0.012, "by_their_bonds_alone": 56, "in_the_pure_crystal": 43}, "2 THz": {"by_the_defects": 330, "by_their_mass_alone": 0.036, "by_their_bonds_alone": 320, "in_the_pure_crystal": 75}, "3 THz": {"by_the_defects": 370, "by_their_mass_alone": 0.18, "by_their_bonds_alone": 370, "in_the_pure_crystal": 200}, "4 THz": {"by_the_defects": 230, "by_their_mass_alone": 0.37, "by_their_bonds_alone": 230, "in_the_pure_crystal": 380}, "6 THz": {"by_the_defects": 260, "by_their_mass_alone": 0.46, "by_their_bonds_alone": 260, "in_the_pure_crystal": 420}, "8 THz": {"by_the_defects": 270, "by_their_mass_alone": 12, "by_their_bonds_alone": 270, "in_the_pure_crystal": 940}}}, "lowest_resonance": {"frequency_THz": 2.1}, "the_guest's_neighbours": [{"to": "2 O", "distance_Å": 1.6, "stretching_constant_eV_per_Å2": 22.6}, {"to": "1 O"}, {"to": "1 Ga", "distance_Å": 2.61, "stretching_constant_eV_per_Å2": 5.9}, {"to": "1 Ga", "distance_Å": 3.17, "stretching_constant_eV_per_Å2": 1.9}, {"to": "1 Ga", "distance_Å": 3.29, "stretching_constant_eV_per_Å2": 1.8}, {"to": "1 Ga", "distance_Å": 3.51, "stretching_constant_eV_per_Å2": 0.8}], "O's_neighbours_in_the_pure_crystal": [{"to": "2 Ga", "distance_Å": 1.93, "stretching_constant_eV_per_Å2": 6.1}, {"to": "2 Ga", "distance_Å": 2.08, "stretching_constant_eV_per_Å2": 1.3}], "principal_stiffnesses_against_moving_that_atom_alone_eV_per_Å2": {"P": [20.1, 32.1, 40.5], "O in the pure crystal": [8.5, 14.4, 19.7]}}}, "structure": {"host": {"cell_in_Å": {"r²SCAN": {"a": 4.996, "c": 13.465}, "HSE06": {"a": 4.986, "c": 13.454}, "PBEsol": {"a": 5.004, "c": 13.452}}, "sites_in_r²SCAN": [["Ga", "12c", 0.0, 0.0, 0.1448], ["O", "18e", 0.3033, 0.0, 0.25]], "starting_structure": "a measured one from the Crystallography Open Database"}, "the_guest's_place_in_r²SCAN_as_fractions_of_the_cell": [0.948, 0.999, 0.286], "nearby_atoms_in_r²SCAN_in_Å_from_the_guest_with_x_along_a_and_y_in_the_plane_of_a_and_b": [["P", 0.0, 0.0, 0.0], ["O", -0.54, 1.35, -0.63], ["O", -0.68, -1.28, -0.65], ["O", -1.07, 0.0, 1.33], ["Ga", 0.41, 0.01, 2.54], ["O", 1.11, 1.62, 1.8], ["O", 1.29, -1.53, 1.83], ["Ga", -2.37, -1.51, 0.32], ["Ga", 0.26, 2.93, 0.37], ["Ga", -2.32, 1.47, -1.4], ["Ga", 0.23, 0.03, -3.2], ["Ga", 0.26, -2.88, -1.39], ["O", -1.57, 0.12, -2.79], ["Ga", 2.8, -1.55, 0.48], ["O", -3.21, 0.01, -0.49]]}, "notes": {"on all the methods": ["These values are for this defect alone, spread at random, with no clusters or precipitates. The higher concentrations may be far more than the crystal can dissolve.", "A charged defect comes with free carriers or with other defects that balance its charge, and their own scattering is left out, as is any heat that carriers conduct. For a shallow dopant, the free carriers can scatter more than the dopant does.", "The charge's pull on the ions is included only within the supercell. In 16 tests in r²SCAN, carrying it on to 11 Å by Coulomb's law typically raised the added resistivity by about 10% (from −4 to +21%), so it's probably a little low here, unless other charges screen that pull. The rates at the lowest frequencies typically rose by half, and at most nearly threefold, while some others fell. In 56 more tests it moved the lowest resonance by over 10% in about a tenth, and at most by a factor of two.", "In r²SCAN the guest has moved 1.8 Å off the site of the O that it replaces, so it isn't a plain substitution, and is more like an interstitial beside a vacancy.", "Spin–orbit coupling is left out.", "In r²SCAN, the added resistivity at 1e20 per cm³ changes by 2.1% without the finest mesh of wavevectors, by relaxation times, and by 4.2% if the second neighbours' own force constants come from the strain alone.", "One of the pure crystal's shear moduli can be found from its long waves in two ways, which elasticity requires to agree. As speeds of sound, they differ by 13% in r²SCAN, probably from errors in the supercell's most distant force constants. ", "The pure crystal's own force constants and scattering rates were calculated once beforehand, in 842 core-hours, which the runs below leave out.", "VASP prints its BRMIX warning once in a charged cell's first, rough run, since that starts from neutral atoms' density. That one is harmless."]}, "run_times": ["r²SCAN relaxation in VASP, 2 runs (80 atoms): 947 to 1,653 s each on 16 vCPUs (AMD EPYC).", "r²SCAN force constants in VASP, 7 runs (80 atoms): 1,993 to 3,862 s each on 16 vCPUs (AMD EPYC, Intel Xeon).", "the change in the force constants, and the supercell's stability, 10 runs: 1 to 2 s each on 4 vCPUs (AMD EPYC, Intel Xeon).", "r²SCAN relaxation in VASP, 3 runs (160 atoms): 1,357 to 1,721 s each on 32 vCPUs (AMD EPYC, Intel Xeon).", "r²SCAN force constants in VASP, 25 runs (160 atoms): 1,427 to 4,617 s each on 32 vCPUs (AMD EPYC, Intel Xeon).", "the change in the force constants, matched between the supercells, 3 runs: 2 s each on 4 vCPUs (Intel Xeon).", "the T-matrix, and the Boltzmann equation in phono3py, 3 runs: 277 to 447 s each on 16 vCPUs (AMD EPYC, Intel Xeon).", "the scattering's phase shifts, for any resonances, 3 runs: 89 to 101 s each on 16 vCPUs (Intel Xeon).", "HSE06 relaxation in VASP, 2 runs (80 atoms): 1,394 to 1,683 s each on 32 vCPUs (AMD EPYC, Intel Xeon).", "HSE06 force constants in VASP, 19 runs (80 atoms): 1,572 to 3,102 s each on 32 vCPUs (AMD EPYC, Intel Xeon).", "PBEsol relaxation in VASP (80 atoms): 719 s on 16 vCPUs (AMD EPYC).", "PBEsol force constants in VASP, 2 runs (80 atoms): 3,390 to 3,797 s each on 16 vCPUs (AMD EPYC)."]}